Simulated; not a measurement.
{"formula": "Ge3As2Te6", "space_group": "R-3m", "property": "point defect", "of": {"defect": "Te vacancy", "site": ["Te", "6c", 0, 0, 0.1914]}, "method": {"name": "r²SCAN+rVV10 supercell at one k-point, searched from several starting structures in PBEsol, corrected for its size, and set against HSE06's band edges", "program": "VASP 6.6.1, with our DFT code for the band edges and the permittivity, and pydefect 0.10.1 for the correction", "known_error": "Seven anion vacancies' levels were 0.6 eV from measured ones on average; formation energies were 0.5 eV off for Schottky and Frenkel pairs, nearly all in halides, and a like calculation of neutral oxygen vacancies was 0.8 eV off."}, "notes": ["The remaining notes are on the crystal's structure and ground state.", "The ground state's two gaps alone don't show whether spin–orbit coupling has inverted the bands.", "With spin–orbit coupling a gap in r²SCAN+rVV10 is usually too narrow, unless the bands are inverted, so it needn't be nearer the real one than the gap without."], "caution": "Some of these results are doubtful; see the notes after them.", "structure": {"cell": {"a": 4.131, "c": 60.477}, "sites": [["Ge", "3a", 0, 0, 0], ["Ge", "6c", 0, 0, 0.2754], ["As", "6c", 0, 0, 0.4499], ["Te", "6c", 0, 0, 0.086], ["Te", "6c", 0, 0, 0.1914], ["Te", "6c", 0, 0, 0.362]], "relaxed_in": "r²SCAN+rVV10", "starting_structure": "a calculated one from the Materials Project"}, "values": {"stable_charges": null, "transition_levels": null, "formation_energy_with_fermi_level_at_valence_band_top_eV": null, "formation_energy_with_fermi_level_in_mid_gap_eV": null}, "ground_state": {"method": "r²SCAN+rVV10", "program": "our DFT code", "energy_above_hull_meV_per_atom": 34, "magnetic_order": "none"}, "notes_on_the_results": {"notes": ["Charges from +2 to 0 were calculated, in a supercell of 77 atoms whose images lie 10.9 Å apart. There, at one mean-value k-point, away from Γ, VASP relaxed nine defect structures with PBEsol, and then, with r²SCAN+rVV10, the best at each charge that the defect held. A relaxation stops, often at its first step in the second functional, once it is predicted to gain under 4 meV more in the first or 8 meV in the second, and that gain is counted. One that runs out of steps may have up to 50 meV left. The size correction (after Kumagai and Oba) uses a static permittivity taken as 142 to over 200 by axis. In our DFT code's perturbation theory with r²SCAN a polar vibration is imaginary, at 87i cm⁻¹, perhaps only for want of k-points, and that vibration is taken as real and very soft. That functional gives this crystal a direct gap of only 0.28 eV, so the permittivity is a rough one, from a coarse k-mesh that avoids the points of high symmetry. Of three sites it is on the one that is lowest at a charge of +2, by 0.39 and 0.59 eV in PBEsol. Its other charges were started only there, and on another site its levels may differ.", "The band edges are HSE06's, by our DFT code, 0.4 eV apart. Aligned by the mean electrostatic potential, HSE06's valence-band top lies 0.08 eV below r²SCAN+rVV10's, and its conduction-band bottom 0.10 eV above r²SCAN+rVV10's, whose gap is 0.22 eV with the supercell's settings. These values leave out spin–orbit coupling, which narrows the ground state's gap by 0.14 eV. Unless it is said below, a deep level stays put while those edges move, so its depth changes by that edge's shift.", "The defect's levels aren't settled, since the perfect crystal itself gains by the distortion that the defect sets off.", "What follows is what came out all the same, and none of it is settled. Started from the distortion around one of the defect's states, the perfect supercell falls by 0.13 eV in PBEsol, and each state's energy may hold a gain of that kind. As the Fermi level rises through the gap, the defect's charge goes from +2 to 0. (+2/0) lies 0.07 eV above the valence-band top and 0.33 eV below the conduction-band bottom. It takes more than one electron at once, and there the charge +1 lies 0.13 eV higher. But the hole at +1 is taken to move with the valence-band top, and those at +2 aren't, in much the same structure, so a negative U isn't shown.", "At a charge of +2, its 3 nearest As (at first 2.84 Å away) move about 0.25 Å outwards. At a charge of 0, its 3 nearest As (at first 2.84 Å away) move by up to 0.4 Å outwards and 0.3 Å inwards.", "Formation energy, not settled: 0.54 eV with the Fermi level in mid-gap (0.40 eV at the valence-band top and 0.54 eV at the conduction-band bottom), under the conditions of growth that favour the defect most, with a chemical potential, counted from the element at 0 K, of 0.00 eV for Te, in equilibrium with solid GeAs₂ from the Materials Project and solid GeTe from Alexandria. These energies put the crystal 34 meV per atom above its competing phases of other formulas, so it is taken as level with them, which narrows the chemical potentials' range or fixes them.", "At a charge of +1 the defect can capture a hole from the valence-band top, which frees 0.20 eV. Its luminescence isn't settled, since with the atoms held the charge of +2 didn't stay on the defect, so these numbers are only for information. The atoms then move, by 6.0 amu^½ Å in mass-weighted distance, and give 0.26 eV to phonons, which is more than that, so it gives off no light. By the forces that set off that motion, the phonons' mean energy is 6 meV, and so the Huang–Rhys factor is 44. The two states' parabolas cross 0.00 eV up, which is the classical barrier to capture without light. Any error in HSE06's gap passes into these energies. This capture is at the level (+2/+1), 0.20 eV above the valence-band top and 0.20 eV below the conduction-band bottom. That isn't among the levels above, since the state at a charge of +1 misses being stable by 0.13 eV where it comes nearest. In that state, with one unpaired electron and 38% of the atoms' spin on one As, its 3 nearest As (at first 2.84 Å away) move by up to 0.3 Å outwards and 0.2 Å inwards.", "No run was made at a negative charge, since the search stops where PBEsol shows no level of the defect's own for more electrons, so such a state isn't ruled out. That near the valence-band top, and at so high a charge, (+2/0) may not lie in the gap at all, given the error of the correction for the cell's size. Not every starting structure settled in the search for a distortion that traps an electron at a charge of +2, so a lower state at a charge of +1 may have been missed.", "The remaining notes are on the crystal's structure and ground state.", "In r²SCAN+rVV10, a gap as narrow as this crystal's is often half the real one, or less."]}, "run_times": {"this_property": ["Our DFT code, r²SCAN single point, 2 runs (11 atoms): 4 s (49 k-points) and 7 s (169 k-points) on 4 vCPUs (AMD EPYC).", "Our DFT code, r²SCAN single point with band energies, 5 runs (11 atoms, 100 k-points): from 6 s (bands at 15 k-points) to 12 s (bands at 4 k-points) on 4 vCPUs (AMD EPYC), summing to 42 s.", "Our DFT code, r²SCAN single point with band energies (11 atoms, 100 k-points, bands at 58 k-points): 9 s on 16 vCPUs (AMD EPYC).", "Our DFT code, HSE06 single point with band energies, 2 runs (11 atoms, 49 k-points): 70 s (bands at 3 k-points) and 3.0 min (bands at 8 k-points) on 16 vCPUs (AMD EPYC).", "Our DFT code, r²SCAN DFPT permittivity and Born charges with their ground state (11 atoms, 49 k-points): 4.1 min on 16 vCPUs (AMD EPYC).", "Our DFT code, r²SCAN DFPT Γ-point phonons with their ground state (11 atoms, 49 k-points): 16 min on 16 vCPUs (Intel Xeon).", "pydefect, finite-size charge corrections, 10 runs: 2 to 4 s each on 4 vCPUs (AMD EPYC), summing to 27 s.", "Its runs, timed or not, include those on the perfect crystal, and any on an element, but not those behind its hull of competing phases."]}}